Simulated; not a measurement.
{"formula": "Cu2CdGeSeS3", "space_group": "Cm", "property": "vacancy", "of": {"defect": "Cu vacancy", "charge": 0}, "method": {"name": "r²SCAN supercell, relaxed in a fixed cell", "program": "dft", "known_error": "In 25 pure metals the vacancy's energy was 0.3 eV from the measured one on average and up to 1.1 eV off, and five vacancies other than O's in compounds with a gap were 0.2 to 1.1 eV too low; no alloy or metallic compound was checked, and of magnetic compounds only two oxides, whose O vacancies were 0.3 and 0.9 eV too high."}, "notes": ["It is in a supercell of 64 atoms that repeats every 11.1 Å.", "In the compound the chemical potential of Cu is at most its element's, and wherever it is lower, the vacancy costs less by as much.", "This functional tends to spread holes that may really be localised, with a distortion and a deep level, and no starting structure was made to localise a single one.", "Only the neutral defect was calculated, though in a crystal with a gap a charged one may cost less.", "The remaining notes are on the crystal's structure and ground state.", "r²SCAN puts Cu's and Ag's filled d levels too high, so such a compound's gap is typically 0.6 to 1.1 eV too narrow, and can close."], "caution": "Some of these results are doubtful; see the notes after them.", "structure": {"cell": {"a": 7.872, "b": 7.862, "c": 6.581, "beta": 126.17}, "sites": [["Cu", "4b", 0, 0.2353, 0], ["Cd", "2a", 0.4909, 0, 0.4775], ["Ge", "2a", 0.9838, 0, 0.4829], ["Se", "2a", 0.3571, 0, 0.762], ["S", "2a", 0.8914, 0, 0.7488], ["S", "4b", 0.3561, 0.2743, 0.2184]], "relaxed_in": "r²SCAN", "starting_structure": "a calculated one from the Open Quantum Materials Database"}, "values": {"formation_energy_with_its_atom_put_in_its_element_eV": 0.53, "the_same_with_no_atom_moved_eV": 0.71, "element_as": "fcc Cu (space group Fm-3m)", "change_of_net_moment_muB": null}, "ground_state": {"method": "r²SCAN", "program": "dft", "energy_above_hull_meV_per_atom": 14, "magnetic_order": "none"}, "notes_on_the_results": {"notes": ["Relaxing moves the nearest atoms: 3 S by 0.03 Å inwards on average; 1 Se by 0.14 Å inwards.", "It has no moment in this cell, where both spins share an odd number of electrons equally, though a lone vacancy would have at least one unpaired. The crystal's gap in r²SCAN is 0.61 eV, and the vacancy leaves 1.0 holes in the valence band or near it. Electrons or holes crowd the band of so small a cell, and an estimate of that, 0.09 eV, has been taken off the energy.", "A learned potential (PET-OMat) gave DFT its first guess, and found no other low minimum by pushing the atoms around this vacancy. Four further starting structures for DFT had a new bond between two of the vacancy's anions. Those gave no clearly lower form."]}, "run_times": {"this_property": ["The learned potential PET-OMat, relaxations of a supercell with a vacancy (63 atoms, 1 defect position): 42 s on 16 vCPUs (AMD EPYC).", "r²SCAN relaxation in a fixed cell, 6 runs (2×2×2 k-mesh): from 40 s (64 atoms, 5 steps) to 77 s (63 atoms, 8 steps) on 16 vCPUs (AMD EPYC), summing to 6.4 min.", "r²SCAN single point, 12 runs (63 atoms): from 28 s (2×2×2 k-mesh) to 95 s (32 k-points) on 16 vCPUs (AMD EPYC), summing to 12 min.", "r²SCAN single point (8 atoms, 4×4×4 k-mesh): 10 s on 4 vCPUs (Intel Xeon 6975P-C).", "Together these used 5.1 vCPU-hours.", "Its runs, timed or not, include those on the perfect crystal, but not any shared ones behind its element's energy."]}}